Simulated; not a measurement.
{"step": "RuHF4* + H* → RuF4* + H2*", "face": "RuAl(100)", "about": "Part of a network of reactions for the thermal atomic layer deposition of RuAl on itself. The slab was cut from the crystal at rev-vdW-DF2's lattice (a = 2.993 Å), and is 8.8 Å thick, with its lowest 57% of atoms held and Al outermost. In rev-vdW-DF2 it had the lowest surface energy of 8 endings of 5 low-index faces that aren't polar, each in its smallest cell, at chemical potentials midway between those of the film's equilibria with its two neighbouring solids. In rev-vdW-DF2's tests of this slab with Cl, CO and an adatom, a finer k-mesh than the energies' moved an energy of adsorption by up to 0.02 eV (0.9%), a wider cell (where the site was the same) by 0.02 eV (0.9%), and more held layers by 0.02 eV (1.2%), where the percentages are of those energies' mean size.", "method": "Plane-wave PAW DFT in our DFT code. rev-vdW-DF2 made the structures and vibrations, from starts that learned potentials proposed, and r²SCAN+rVV10, optB88-vdW and RPBE are single points on those structures. optB88-vdW is close kin to rev-vdW-DF2, so their agreement shows little, and RPBE has no dispersion, so it binds large fragments too weakly. A star marks what is adsorbed. Each fragment is alone in its cell on a clean face, where a film that grows is crowded and rough. Energies are electronic, with no zero-point energy unless they say so. The slab is Al48Ru36, with its lowest 48 atoms held, in a cell of 1.07 nm² by 25 Å, with a dipole correction. Its k-mesh is 2×2 shifted for structures and 3×3 for energies, which are extrapolated from a Gaussian smearing of 0.2 eV. Each energy had a search for lower electronic states. rev-vdW-DF2's also tested for a magnet, and the other methods have spin only where it found one. Wavenumbers are with the slab held still, so by the reduced mass the stretch of a bond to one of its atoms is too low, by up to about half where that atom is much the lighter. Reactants and products are each at their lowest found, and apart, from runs that aren't among those timed here. For a metal complex that any cycle doses, a whole silane, H2, O2, O3 and N2O, that is only among the forms in which it lands from the gas. Atoms count as bonded within 1.22 times the sum of their covalent radii plus 0.1 Å, and hollows of different stacking aren't told apart.", "search": "The learned potential PET-MAD began 36 scans and 80 guesses with the bonds half made, and refined the lowest, which it also tried at 24 other places. Another learned potential climbed from 32 copies of the lowest tops. DFT tried 1 of the lowest paths, and a lower one may exist. Moves between sites and conformers are taken to be faster than the step. One calculator jumped between all these structures, which is the likely cause of any warning on its trajectory's energy.", "known_errors": ["Against 15 barriers of small molecules on Ru, Rh, Ir and NiAl, derived from measurements (three are those of functionals that match molecular beams, one of them RPBE), the mean absolute error was 0.41 eV (46% of the mean size) in rev-vdW-DF2, 0.50 (55%) in r²SCAN+rVV10, 0.35 (39%) in optB88-vdW and 0.16 (18%) in RPBE. On average rev-vdW-DF2 put the 7 from the gas 0.56 eV (77%) too low, the 5 splittings on the surface 0.29 eV (31%) too low and the 3 recombinations 0.28 eV (22%) too high. In rev-vdW-DF2, 29 differences between them of over 0.2 eV (0.87 on average) were 58% off, and 86% had the right sign. So rev-vdW-DF2 missed our pass mark (0.2 eV and 25%, with differences under 50% off and 85% right in sign). RPBE met it. Trends between faces are barely tested. No measured case had a halogen, a precursor or a large ligand, or was on Mo or a silicide.", "In all 26 whole reactions that were checked against tabulated enthalpies (of metal halides, carbonyls and RuO₄), all four methods put the way from the gaseous precursor to the film too far uphill, by a mean 1.6 to 1.9 eV a molecule (47% to 57% of the mean size). Their spread doesn't show this error, and how it's shared among the steps is unknown.", "A random 162 steps were searched again on PET-MAD alone, about three times as hard and from another seed. In rev-vdW-DF2 its top was over 0.1 eV lower (about 14% of a typical barrier) in 24, and that much higher in 11. Only 10 of the lower ones were converged saddles that lead to the products, and those were at most 0.5 eV lower.", "As a test of the program alone, VASP made r²SCAN+rVV10 single points on the same structures for 1099 steps of smaller fragments without spin. Its barriers differed from our DFT code's by a mean 0.004 eV (0.6% of their mean size), and by at most 0.03."], "outcome": "The top is a saddle that was converged on DFT's forces, with a negative curvature along its mode. DFT relaxations from its two sides gave the structures before and after it. Those could stop at 0.05 eV/Å, so either may be a shelf and no true minimum.", "top_above_the_reactants_eV": {"rev-vdW-DF2": 1.76, "r²SCAN+rVV10": 1.65, "optB88-vdW": 1.91, "RPBE": 2.02, "range": "0.37 eV, 20% of their mean size (0.26 eV without RPBE)"}, "reaction_energy_eV": {"rev-vdW-DF2": 0.1, "r²SCAN+rVV10": 0.0, "optB88-vdW": 0.15, "RPBE": 0.08, "range": "0.15 eV, of values near zero (0.15 eV without RPBE)", "signs": "too near zero to tell"}, "rates": {"about": "By transition-state theory, at kT/h over the highest in free energy of the top and the two sides, with no tunnelling, diffusion or count of equivalent paths. Where two fragments meet, a constant is per site, and is to be multiplied by both coverages. The adsorbate's atoms vibrate harmonically on a rigid slab, with imaginary modes and those under 50 cm⁻¹ raised to that, which understates the entropy of what is loosely bound.", "°C": [200, 300, 400], "forward": {"rev-vdW-DF2_zero_point_change_to_the_top_eV": -0.05, "rev-vdW-DF2_prefactor_over_the_top_at_300_°C_per_s": "5.3e+12", "log10_rate_constant_per_s": {"rev-vdW-DF2": [-5.5, -2.3, 0.0], "r²SCAN+rVV10": [-4.3, -1.3, 0.8], "optB88-vdW": [-7.1, -3.6, -1.1], "RPBE": [-8.3, -4.6, -2.0], "range": [4.0, 3.3, 2.8], "range_without_RPBE": [2.8, 2.3, 1.9]}}, "backward": {"rev-vdW-DF2_zero_point_change_to_the_top_eV": 0.02, "rev-vdW-DF2_prefactor_over_the_top_at_300_°C_per_s": "1.1e+10", "log10_rate_constant_per_s": {"rev-vdW-DF2": [-7.6, -4.7, -2.6], "r²SCAN+rVV10": [-7.5, -4.6, -2.5], "optB88-vdW": [-8.6, -5.5, -3.3], "RPBE": [-10.6, -7.2, -4.7], "range": [3.1, 2.6, 2.2], "range_without_RPBE": [1.1, 0.9, 0.8]}}}, "in_rev-vdW-DF2": {"apart": {"RuHF4*": "Ru to 4 Al; F to 1 Al (×4)", "H*": "H to 1 Al", "RuF4*": "Ru to 4 Al and 1 Ru; F to 1 Al (×4)", "H2*": "no bond to the slab"}, "along_the_path": {"before": {"eV_against_the_top_on_the_structures_mesh": -1.39, "parting_Ru1–H6_Å": 1.66, "forming_H6–H7_Å": 2.41, "bonded": "Ru to 4 Al; F to 1 Al (×4); H to 2 Al and 1 Ru; H to 1 Ru"}, "top": {"eV_against_the_top_on_the_structures_mesh": 0.0, "parting_Ru1–H6_Å": 2.01, "forming_H6–H7_Å": 0.9, "bonded": "Ru to 4 Al and 1 Ru; F to 1 Al (×4)"}, "after": {"eV_against_the_top_on_the_structures_mesh": -1.68, "parting_Ru1–H6_Å": 3.91, "forming_H6–H7_Å": 0.75, "bonded": "Ru to 4 Al and 1 Ru; F to 1 Al (×4)"}}, "at_the_top": {"bonds_to_the_slab_Å": {"Ru1–Al(s)": [2.72, 2.72, 2.88, 2.88], "Ru1–Ru(s)": [3.04], "F2–Al(s)": [1.81], "F3–Al(s)": [1.8], "F4–Al(s)": [1.81], "F5–Al(s)": [1.8]}, "own_bonds_Å": {"Ru1–F2": 2.15, "Ru1–F3": 2.08, "Ru1–F4": 2.15, "Ru1–F5": 2.08, "Ru1–H6": 2.01, "H6–H7": 0.9}, "bader_charge_e": -2.9, "bader_charges_e": {"Ru1": 0.55, "F2": -0.82, "F3": -0.82, "F4": -0.82, "F5": -0.82, "H6": -0.02, "H7": -0.17}, "work_function_eV": {"clean": 3.36, "with_it": 4.13}, "d_band_centre_of_the_bonded_atoms_when_clean_eV": -1.24, "largest_move_of_a_slab_atom_Å": 0.24, "wavenumbers_cm-1": "614i 67 88 118 151 190 202 218 306 315 371 372 415 415 429 440 571 663 839 1116 1990", "structure_Å": "Ru1 0.00 0.00 1.88; F2 -0.83 1.98 1.95; F3 0.39 -2.05 1.91; F4 2.15 0.00 1.95; F5 -2.04 -0.42 1.91; H6 1.09 1.63 1.45; H7 1.49 2.24 0.92; Ru(s) -0.07 -0.11 -1.17; Al(s) -2.21 -0.55 0.12; Al(s) -0.69 1.98 0.15; Al(s) 2.10 0.12 0.15; Al(s) 0.34 -2.25 0.12"}}, "run_times": ["a search for a fragment's poses with the learned potential PET-MAD (90 atoms): 665 s on 16 vCPUs (AMD EPYC).", "a search for a step's saddles with the learned potential PET-MAD (91 atoms): 3,888 s on 16 vCPUs (Intel Xeon).", "rev-vdW-DF2 search for a saddle and its ends in our DFT code, with the learned potential PET-MAD choosing the steps (91 atoms): 2,569 s on 16 vCPUs (Intel Xeon).", "rev-vdW-DF2 relaxation of a slab in our DFT code (84 atoms): 28 s on 16 vCPUs (AMD EPYC).", "rev-vdW-DF2 single point on a slab in our DFT code, with a search for lower electronic states, 3 runs (84 to 91 atoms): 19 to 272 s each on 16 vCPUs (AMD EPYC).", "r²SCAN+rVV10 single point on a slab in our DFT code, with a search for lower electronic states, 2 runs (84 to 91 atoms): 89 to 257 s each on 16 vCPUs (AMD EPYC, Intel Xeon).", "optB88-vdW single point on a slab in our DFT code, with a search for lower electronic states, 2 runs (84 to 91 atoms): 42 to 75 s each on 16 vCPUs (AMD EPYC, Intel Xeon).", "RPBE single point on a slab in our DFT code, with a search for lower electronic states, 2 runs (84 to 91 atoms): 21 to 81 s each on 16 vCPUs (AMD EPYC, Intel Xeon).", "searches for saddles and their ends with a learned potential, and not DFT (91 atoms): 42 s on one shared H100.", "rev-vdW-DF2 force constants of an adsorbate by finite differences in our DFT code, 2 runs (91 atoms): 352 to 477 s each on 16 vCPUs (Intel Xeon)."]}